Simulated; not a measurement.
{"property": "capture of carriers at a defect's level", "host": "α-Al₂O₃", "formula": "Al2O3", "space_group": "R-3c", "defect": "La on a site of Al next to Zn on a site of Al", "symbol": "La_Al–Zn_Al", "level": "(0/-1)", "series": ["Capture at the levels of La_Al–Zn_Al in α-Al₂O₃", "Capture at the (0/-1) level of La_Al in α-Al₂O₃, alone and with a neighbouring defect", "Capture at the (0/-1) level of Zn_Al in α-Al₂O₃, alone and with a neighbouring defect"], "method": "Every value is calculated by DFT, and not measured, in our plane-wave PAW DFT code. Each is under its method's name: the screened hybrid HSE06; DD-r²SCAN, which is r²SCAN with a share of 1/ε∞ = 0.322 of unscreened exact exchange; the middle-range hybrid HISS; or plain r²SCAN, whose gap is too narrow. The cell has 190 sites, on r²SCAN's lattice, with one mean-value k-point and smooth cutoffs centred on 510 eV (HSE06 and HISS) and 540 eV (DD-r²SCAN and r²SCAN). Each charge's start came from a search of many sites, shapes and spins in r²SCAN and HSE06, on an earlier build. HSE06 relaxed those starts. To find two states that a downhill path joins, one charge's structure is then given the other charge and relaxed. Each method relaxed both states at those spins, and followed each along the line through the minima, with closed shells kept unpolarised. Lower electronic states were searched for at both minima's structures, and not at the other points. The points take a looser SCF tolerance than the default, which moved a test's energy by under 0.2 meV. Where the carrier leaves its orbital on the defect, the difference of the two curves is extended as a straight line. Levels have Kumagai and Oba's correction (Phys. Rev. B 89, 195205), and count from that method's own band edges. The ions beyond the cell are added, as a second vibration that a point charge displaces, to the relaxation energies, Huang–Rhys factors, light, barriers and cross-sections. Cross-sections follow Alkauskas, Yan and Van de Walle (Phys. Rev. B 90, 075202), on each method's anharmonic curves. All take HSE06's electron–phonon coupling with the bands within 26 meV of the edge, uncorrected for the cell's charge, and a point charge's Sommerfeld factor at HSE06's harmonic mean mass. That analysis is by our own code. There is no spin–orbit coupling, dispersion term, vibrational entropy or narrowing of the gap by vibrations.", "lab_check": {"result": "This kind missed most of the marks that were set before it was compared with measurements. Only its levels passed. The figures are HSE06's, mostly for Si, Ge and GaN, and no gate oxide or silicon nitride was checked.", "levels": "Passed in HSE06 and DD-r²SCAN, and missed in the other two. 55 of 57 were found, and missed by 0.13 eV on average (10% of the gap), and by up to 0.67. DD-r²SCAN's missed by 0.13, HISS's by 0.18 and r²SCAN's by 0.28. Differences within a host missed by 0.14 eV, which is 90% of their mean size, though those over 0.2 eV had the right sign in 93% of pairs. The only three in oxides (Ga₂O₃ and ZnO) were all about 0.4 eV too shallow (34 to 71% of their depth). HSE06's gaps of GaN and AlN are 8% too narrow, and the other hybrids' 5 to 16% too wide. Oxides' gaps may be further off.", "relaxation_energies": "Missed. 20 were too large by 0.17 eV on average (53% of the measured mean), as an offset and not a factor, and the other hybrids' were larger still. In GaN about 0.07 eV of that comes from how the measured ones are defined. Changes within a host were good to 28%, and those over 0.1 eV had the right sign in 96% of pairs. Ten phonon energies were 37% too low, largely as they leave out the ions beyond the cell.", "light": "Missed. All 16 energies were too low, by 0.45 eV on average (17%; DD-r²SCAN's missed by 12% and HISS's by 11%) and by up to 1.3 in ZnO, though changes over 0.2 eV within a host all had the right sign. Ten widths in GaN were within 11% on average, but their order was unreliable.", "cross_sections": "Missed badly. 30 of 44 got a value. The 16 that release under three times their relaxation energy were off by a median factor of 10, and by up to 10⁵. The other 14 were off by a median factor of about 6,000, and by up to 10¹⁰ or more, nearly all too low, as were all 7 at attractive centres.", "barriers": "Missed. The cross-sections' own had a value for only 11, which missed by 0.02 eV on average, or as much as their size. Of the 16 classical barriers on the curves, 8 were under 0.1 eV, and the rest were 0.12 to 2.3 eV. So a high barrier or a small cross-section here doesn't show that the real capture is slow."}, "known_error": "A random sample, of 69 levels of 25 defects, was repeated in HSE06 in a cell about twice as large, at one k-point. In gaps over 2 eV the levels moved by 0.3% of the gap on average, the relaxation energies by 1.5% of their mean and the barriers by 5% of theirs. In narrower gaps those were 1.3%, 7% and 27%, the last mostly in a few cases. Cross-sections typically moved under twofold, but at worst by over 10⁵ (in Ge). By the later, fuller set of those repeats, about one in nine distances between the minima, and one in seven Huang–Rhys factors, moved by 10% or more. Searching 26 crossings in all coordinates changed their barriers by about 20% of their mean, and lowered 5 by over 0.1 eV. In a small cell, VASP's HSE06 repeated 172 sums of the two relaxation energies to 0.3% of their mean in the wider gaps, and to 0.5% in the narrower. In one more it ended in another electronic state, and was 55% higher. A barrier that rests on an extended curve is rough. Searching 61 defects again, with three times the random moves, found a lower state at 7 of their 183 stable charges (4%).", "definitions": "Q is the mass-weighted distance along the straight line from the higher charge's minimum (x = 0) to the lower's (x = 1). A charge's relaxation energy is its energy at the other's structure above its own minimum. Its phonon energy is from the cell's curvature along Q about that minimum, and its Huang–Rhys factor counts the phonons in its relaxation. A barrier on the curves is the least classical energy at which the two states meet, with the carrier at its band's edge. Tunnelling or a crossing off the line can make a real activation energy far lower, and a repulsive centre's field adds to it. Marcus's is (released − λ)²/4λ, for the mean relaxation energy λ, where the two are within twofold. A capture is inverted if it releases more than the final charge's relaxation energy. Light's energies are vertical ones, between the level and that band's edge. They're given where they lie in the gap and both charges keep the carrier on the defect, and don't show that it glows. A width is at half height, for a Gaussian. It takes one vibration along the line for all those in the cell, and so is narrower than they would give wherever soft and stiff ones both take part. A cross-section is for direct capture by many phonons alone, into one final structure, and is the coefficient over √(3kT/m), with the density-of-states mass. It leaves out capture through excited or hydrogen-like states, other vibrations, Auger capture and light, so a real one can be far larger. The carrier is taken to be in its band, though many oxides trap holes by themselves. A host's atom between the sites, with an empty site beside it, has sometimes just swung aside by about 1 Å, with its bonds whole. A small v is a vacancy.", "notes_with_values_in_HSE06_unless_they_name_another_method": ["Some of these results are doubtful; see the notes after them."], "band_gap_eV": {"HSE06": 8.11, "DD-r²SCAN": 10.15, "HISS": 9.45, "r²SCAN": 7.15}, "level_above_valence_band_eV": {"HSE06": 1.66, "DD-r²SCAN": 2.62, "HISS": 2.1, "r²SCAN": 1.08}, "distance_between_the_minima_u½Å": {"HSE06": 2.1, "DD-r²SCAN": 2.18, "HISS": 2.19, "r²SCAN": 1.59}, "longest_move_of_an_atom_Å": {"HSE06": 0.19, "DD-r²SCAN": 0.2, "HISS": 0.21, "r²SCAN": 0.14}, "part_of_each_relaxation_energy_from_ions_beyond_the_cell_eV": 0.39, "states": [{"charge": 0, "net_spin_μB": 1, "structure_in_HSE06": "One Zn lies 0.32 Å from a 6-fold site of Al, with 6 O at 1.88 to 2.43 Å. One La lies 0.59 Å from a 6-fold site of Al, with 10 O at 2.14 to 3.00 Å. Those two atoms are 3.27 Å apart.", "relaxation_energy_eV": {"HSE06": 1.09, "DD-r²SCAN": 1.35, "HISS": 1.33, "r²SCAN": 0.77}, "phonon_energy_meV": {"HSE06": 39, "DD-r²SCAN": 43, "HISS": 43, "r²SCAN": 38}, "Huang_Rhys_factor": {"HSE06": 21.0, "DD-r²SCAN": 26.0, "HISS": 26.0, "r²SCAN": 14.0}}, {"charge": -1, "net_spin_μB": 0, "structure_in_HSE06": "One Zn lies on a 6-fold site of Al, with 6 O at 1.91 to 2.27 Å. One La lies 0.58 Å from a 6-fold site of Al, with 10 O at 2.12 to 3.05 Å. Those two atoms are 3.27 Å apart.", "relaxation_energy_eV": {"HSE06": 1.51, "DD-r²SCAN": 1.7, "HISS": 1.71, "r²SCAN": 1.12}, "phonon_energy_meV": {"HSE06": 47, "DD-r²SCAN": 49, "HISS": 49, "r²SCAN": 49}, "Huang_Rhys_factor": {"HSE06": 28.0, "DD-r²SCAN": 30.0, "HISS": 31.0, "r²SCAN": 18.0}}], "electron_capture": {"reaction": "La_Al–Zn_Al(0) + e⁻ → La_Al–Zn_Al(-1)", "centre": "neutral", "energy_released_eV": {"HSE06": 6.45, "DD-r²SCAN": 7.53, "HISS": 7.35, "r²SCAN": 6.07}, "barrier_on_the_curves_eV": {"HSE06": "over 2.5", "DD-r²SCAN": "over 2.5", "HISS": "over 2.5", "r²SCAN": "over 2.5"}, "Marcus's_barrier_eV": {"HSE06": "over 2.5", "DD-r²SCAN": "over 2.5", "HISS": "over 2.5", "r²SCAN": "over 2.5"}, "emitted_light_eV": {"HSE06": 4.94, "DD-r²SCAN": 5.83, "HISS": 5.64, "r²SCAN": 4.95}, "its_width_at_0_K_eV": {"HSE06": 0.75, "DD-r²SCAN": 0.78, "HISS": 0.78, "r²SCAN": 0.7}, "absorbed_light_that_frees_the_carrier_eV": {"HSE06": 7.54, "DD-r²SCAN": 8.88, "HISS": 8.68, "r²SCAN": 6.84}, "doubts_on_the_cross_section": "In HSE06 the capture releases over three times its relaxation energy, where one vibration gives far too little, and other routes usually take over.", "direct_multiphonon_cross_section_at_300_K_cm²": {"HSE06": "under 1e-24", "DD-r²SCAN": "under 1e-24", "HISS": "under 1e-24", "r²SCAN": "under 1e-24"}, "in_HSE06": {"coupling_eV_per_u½Å": 0.021, "coupling_taken_at": "La_Al–Zn_Al(-1)", "Sommerfeld_factor_at_300_K": 1.0}}, "hole_capture": {"reaction": "La_Al–Zn_Al(-1) + h⁺ → La_Al–Zn_Al(0)", "centre": "attractive", "energy_released_eV": {"HSE06": 1.66, "DD-r²SCAN": 2.62, "HISS": 2.1, "r²SCAN": 1.08}, "barrier_rests_on_an_extended_curve_in": "DD-r²SCAN, HISS and r²SCAN", "barrier_on_the_curves_eV": {"DD-r²SCAN": "0.3 to 0.6, by where the extension begins", "r²SCAN": 0.04}, "Marcus's_barrier_eV": {"HSE06": 0.02, "DD-r²SCAN": 0.2, "HISS": 0.06, "r²SCAN": 0.01}, "emitted_light_eV": {"HSE06": 0.57, "DD-r²SCAN": 1.27, "HISS": 0.77, "r²SCAN": 0.31}, "its_width_at_0_K_eV": {"DD-r²SCAN": 0.61, "HISS": 0.61}, "absorbed_light_that_frees_the_carrier_eV": {"HSE06": 3.18, "DD-r²SCAN": 4.32, "HISS": 3.8, "r²SCAN": 2.2}, "doubts_on_the_cross_section": "With the coupling at La_Al–Zn_Al(-1) instead, HSE06 gives 4.9e-16 cm². A value over 2.0e-14 cm² passes what s-wave scattering allows at 300 K, so it only shows that the capture is very fast.", "direct_multiphonon_cross_section_at_300_K_cm²": {"HSE06": 1.1e-14, "HISS": 4.5e-15, "r²SCAN": 2.8e-14}, "its_range_among_the_hybrids_in_decades": 0.4, "in_HSE06": {"coupling_eV_per_u½Å": 0.022, "coupling_taken_at": "La_Al–Zn_Al(0)", "Sommerfeld_factor_at_300_K": 15.0, "coefficient_at_300_K_cm³_per_s": 8.5e-08, "cross_section_cm²": {"150 K": 1.9e-14, "450 K": 8.8e-15}, "its_activation_energy_near_300_K_eV": -0.02}}, "agreement_between_methods": {"the_level_lies": {"in the gap's lower half": "HSE06, DD-r²SCAN, HISS and r²SCAN"}, "the_lower_barrier_on_the_curves_is": {"the hole's": "HSE06, HISS and r²SCAN"}, "the_electron's_capture_is": {"inverted": "HSE06, DD-r²SCAN, HISS and r²SCAN"}, "the_hole's_capture_is": {"inverted": "HSE06, DD-r²SCAN, HISS and r²SCAN"}, "range_of_λ_among_the_hybrids_as_percent_of_its_mean": 15}, "atoms_in_HSE06": {"orbital_that_takes_the_carrier": "By Löwdin's projections at x = 0.5 and one k-point, which can make like atoms differ, it has 44% on O8 (mostly p), 30% on O4 (mostly p) and 6% on La1 (mostly d), and 1% on the half of the atoms that is furthest from the defect.", "bonds_and_near_distances_that_change_most_Å_from_0_to_-1": ["O4–O8 2.14 → 2.36", "O8–Zn1 2.427 → 2.270", "Al1–O8 1.905 → 1.779", "Al2–O4 1.865 → 1.779", "Al4–O10 1.897 → 1.980", "O7–Zn1 2.291 → 2.213", "O9–La1 3.229 → 3.152"], "columns": "atom | place at x = 0, in Å from the defect's middle | move to x = 1, in Å | moments at x = 0 and 1, in μB | Bader charges likewise", "nearest_atoms": ["Zn1 | 0.02 1.32 0.96 | -0.04 0.04 -0.15 | 0.01 0.00 | 1.37 1.38", "La1 | -0.02 -1.32 -0.96 | 0.03 -0.07 0.00 | 0.04 0.00 | 2.12 2.09", "O1 | 0.81 2.94 1.51 | 0.00 0.00 0.00 | 0.00 0.00 | -1.62 -1.63", "O2 | 1.02 -0.25 1.42 | -0.01 0.03 0.00 | 0.00 0.00 | -1.62 -1.64", "O3 | -1.82 1.20 1.57 | 0.00 0.00 -0.01 | 0.00 0.00 | -1.64 -1.65", "O4 | -1.00 0.62 -0.69 | -0.04 -0.18 -0.06 | 0.32 0.00 | -1.31 -1.55", "O5 | 2.09 -1.56 -0.67 | 0.04 0.01 0.01 | 0.01 0.00 | -1.62 -1.64", "O6 | -1.10 -3.17 -0.67 | -0.03 -0.04 0.01 | 0.00 0.00 | -1.63 -1.64", "O7 | 1.51 1.25 -0.78 | 0.01 0.00 0.01 | 0.00 0.00 | -1.67 -1.68", "O8 | -0.75 2.73 -0.86 | 0.04 0.04 0.04 | 0.52 0.00 | -1.24 -1.68", "Al1 | 0.05 4.09 0.20 | -0.02 -0.02 -0.06 | 0.01 0.00 | 2.59 2.59", "Al2 | -2.52 0.04 0.23 | 0.03 -0.01 -0.04 | 0.01 0.00 | 2.58 2.59", "Al3 | 0.03 1.41 -2.09 | -0.04 0.01 0.10 | 0.01 0.00 | 2.59 2.59", "O9 | 1.66 -4.07 -0.69 | 0.00 0.01 0.00 | 0.00 0.00 | -1.72 -1.72", "Al4 | -2.45 2.69 -1.59 | 0.08 0.02 0.06 | 0.01 0.00 | 2.59 2.59", "O10 | -3.86 2.68 -2.87 | 0.01 0.02 0.01 | 0.00 0.00 | -1.73 -1.73"]}, "curves_in_HSE06": {"columns": "x | Q in u½Å | the cell's energy in eV above its own minimum, of La_Al–Zn_Al(0) | of La_Al–Zn_Al(-1). Brackets mark a point that the curve leaves out, as one charge's electrons are changing their state there or before it, and a dash one that wasn't obtained.", "points": ["-1.70 | -3.57 | 2.608 | 7.974", "-1.27 | -2.66 | 1.409 | 5.645", "-0.84 | -1.77 | 0.610 | 3.758", "-0.43 | -0.89 | 0.151 | 2.258", "0.00 | 0.00 | 0.000 | 1.119", "0.25 | 0.52 | 0.049 | 0.633", "0.50 | 1.05 | 0.190 | 0.283", "0.75 | 1.57 | 0.411 | 0.071", "1.00 | 2.10 | 0.695 | 0.000", "1.35 | 2.84 | 1.155 | 0.143", "1.72 | 3.61 | (1.705) | 0.606", "2.09 | 4.38 | – | 1.408", "2.47 | 5.17 | – | 2.609"]}, "host_crystal": {"primitive_cell_Å": ["-4.7596 0.0000 0.0000", "2.3798 -4.1219 0.0000", "-2.3798 1.3740 4.3321"], "supercell_matrix": [[-2, -3, -1], [0, 2, -1], [3, 0, -1]], "nearest_image_Å": 12.7, "means_over_directions_in_r²SCAN": {"optical_permittivity": 3.1, "static_permittivity": 10.1, "mean_longitudinal_optical_phonon_meV": 108}, "masses_of_one_band_and_valley_in_HSE06": {"electron": {"density_of_states": 0.38, "harmonic_mean": 0.38}, "hole": {"density_of_states": 2.1, "harmonic_mean": 0.9}}}, "notes_on_the_results": {"notes_with_values_in_HSE06_unless_they_name_another_method": ["In DD-r²SCAN the range of the hole's barrier includes an extension from a point at which two orbitals seem to mix, which tends to be too high."]}, "run_times": ["HSE06 relaxation and search for lower electronic states in our DFT code, 3 runs (190 atoms): 20 to 32 s each on one H100.", "HSE06 in our DFT code: both charges' relaxations, the points of both curves, and the searches for lower electronic states (190 atoms): 180 s on one H100.", "HSE06 relaxation of the perfect supercell, and band edges in the primitive cell, in our DFT code (190 atoms): 22 s on one H200.", "HSE06 electron–phonon couplings with the band edges in our DFT code (190 atoms): 117 s on one H100.", "DD-r²SCAN in our DFT code: both charges' relaxations, the points of both curves, and the searches for lower electronic states (190 atoms): 235 s on one H100.", "DD-r²SCAN relaxation of the perfect supercell, and band edges in the primitive cell, in our DFT code (190 atoms): 14 s on one H200.", "HISS in our DFT code: both charges' relaxations, the points of both curves, and the searches for lower electronic states (190 atoms): 204 s on one H100.", "HISS relaxation of the perfect supercell, and band edges in the primitive cell, in our DFT code (190 atoms): 28 s on one H200.", "r²SCAN in our DFT code: both charges' relaxations, the points of both curves, and the searches for lower electronic states (190 atoms): 560 s on 32 vCPUs (Intel Xeon 6975P-C).", "r²SCAN relaxation of the perfect supercell, and band edges in the primitive cell, in our DFT code (190 atoms): 12 s on 32 vCPUs (AMD EPYC)."]}